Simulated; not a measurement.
{"formula": "ZnCoP2O7", "space_group": "P2_1/c", "property": "band gap", "method": {"name": "HSE06, without phonons or spin–orbit coupling", "program": "dft", "known_error": "In our tests on 44 magnetic insulators of 3d metals, HSE06 missed the measured gap, mostly an edge of absorption, by 0.7 eV on average, and was usually too wide."}, "notes": ["Excitations within a partly filled d shell can absorb light far below this gap.", "Coordinates of k are in the reciprocal axes of the conventional cell.", "The remaining notes are on the crystal's structure and ground state.", "r²SCAN+U can choose the wrong magnetic order, or give one to a crystal that really has none."], "caution": "The crystal's structure or ground state is in some doubt; see the notes after the results.", "structure": {"cell": {"a": 6.991, "b": 8.36, "c": 9.011, "beta": 113.16}, "sites": [["Zn", "4e", 0.1947, 0.058, 0.3161], ["Co", "4e", 0.2685, 0.0737, 0.8926], ["P", "4e", 0.0321, 0.7236, 0.9681], ["P", "4e", 0.4385, 0.7318, 0.258], ["O", "4e", 0.0179, 0.0899, 0.6566], ["O", "4e", 0.0543, 0.6135, 0.3997], ["O", "4e", 0.1237, 0.2317, 0.4515], ["O", "4e", 0.2493, 0.6692, 0.0999], ["O", "4e", 0.3803, 0.2398, 0.2965], ["O", "4e", 0.385, 0.61, 0.8097], ["O", "4e", 0.474, 0.5985, 0.3818]], "relaxed_in": "r²SCAN+U (U = 2.3 eV on Co)", "starting_structure": "a calculated one from the Materials Project"}, "values": {"band_gap_eV": 4.9, "gap_type": "indirect, but nearly direct", "valence_top_at": "zone-boundary point k = (0.5, 0, 0)", "conduction_bottom_at": "zone-boundary point k = (0, 0, 0.5)", "least_direct_gap_eV": 4.91, "least_direct_gap_at": "zone-boundary point k = (0.5, 0, 0)", "sizes_of_the_largest_moments_within_atomic_spheres_μB": {"Co": 2.65}}, "ground_state": {"method": "r²SCAN+U", "program": "dft", "energy_above_hull_meV_per_atom": 0, "band_gap_eV": 3.75, "magnetic_order": "antiferromagnetic"}, "notes_on_the_results": {"notes": ["The remaining notes are on the crystal's structure and ground state.", "Learned potentials relaxed some other structures of this formula and put them higher, and DFT didn't calculate them, so one may still be lower."]}, "run_times": {"this_property": ["HSE06 single point with band energies (44 atoms, 12 k-points, bands at 6 k-points, spin-polarised): 2.9 min on 16 vCPUs (AMD EPYC)."]}}